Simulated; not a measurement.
{"formula": "Mg5AuIn2", "space_group": "Pbam", "property": "electric field gradients and quadrupole couplings", "method": {"name": "r²SCAN", "program": "dft", "known_error": "These runs use's own PAW data, which differ from the ground state's."}, "notes": ["The gradients are for atoms at rest. Vzz is the tensor's principal value of largest size. A coupling is the size of eQVzz/h, for the isotope's tabulated quadrupole moment Q (Stone, IAEA, INDC(NDS)-0833, 2021). A site's number counts its element's sites in the structure's order.", "Spin–orbit coupling is left out, which can move the gradients at and beside Au and In. In our tests it moved some heavy elements' by next to nothing, and Bi's in Bi₂Se₃ by over half."], "caution": "Some of these results are doubtful; see the notes after them.", "values": {"sites": {"Mg1": {"Vzz_1e21_V_per_m2": 0.3, "asymmetry": 0.34, "isotope": "25Mg", "quadrupole_coupling_size_MHz": 1.46, "highest_NQR_line_MHz": 0.43}, "Mg2": {"Vzz_1e21_V_per_m2": 0.11, "asymmetry": 0.97, "isotope": "25Mg", "quadrupole_coupling_size_MHz": 0.525, "highest_NQR_line_MHz": 0.14}, "Mg3": {"Vzz_1e21_V_per_m2": 0.78, "asymmetry": 0.82, "isotope": "25Mg", "quadrupole_coupling_size_MHz": 3.74, "highest_NQR_line_MHz": 1.02}, "Au": {"Vzz_1e21_V_per_m2": 8.28, "asymmetry": 0.56, "Vzz_axis": "at 89° to its shortest bond (to Mg)", "isotope": "197Au", "quadrupole_coupling_size_MHz": 109, "highest_NQR_line_MHz": 57.5}, "In": {"Vzz_1e21_V_per_m2": 7.57, "asymmetry": 0.57, "isotope": "115In", "quadrupole_coupling_size_MHz": 141, "highest_NQR_line_MHz": 22.9}}}, "structure": {"cell": {"a": 6.101, "b": 11.98, "c": 4.639}, "sites": [["Mg", "2a", 0, 0, 0], ["Mg", "4g", 0.0913, 0.2695, 0], ["Mg", "4h", 0.1679, 0.5982, 0.5], ["Au", "2c", 0, 0.5, 0], ["In", "4h", 0.1497, 0.8539, 0.5]], "relaxed_in": "r²SCAN", "starting_structure": "a calculated one from the Alexandria database"}, "ground_state": {"method": "r²SCAN", "program": "dft", "energy_above_hull_meV_per_atom": 39, "magnetic_order": "none"}, "notes_on_the_results": {"notes": ["At Au, a coarser mesh of k-points changes the gradient by 5%.", "By Löwdin's projections in the DFT code, Au's d orbitals hold 9.81 electrons, and dxy + dx²−y² − (dxz + dyz)/2 − dz² is −0.01, with z along the axis of Vzz. These counts move charge from anions to cations, so they compare only between sites with like neighbours, and to about 0.03 electron. A positive imbalance makes Vzz more positive, but uneven p orbitals, which aren't counted, often outweigh it.", "The gradient at Au is less sure than the known error says. Those of linear gold(I) were 11 to 38% too small, and those of square-planar gold(III) up to 1.9 mm/s off, most of all where the measured one is near zero.", "At Mg1, Mg2, Mg3 and In, a coarser mesh of k-points may change the gradient by up to a quarter, or by 0.04 × 10²¹ V/m² where it is small.", "Where the asymmetry is near 1, Vzz's sign and axis say little."]}, "run_times": {"this_property": ["r²SCAN single point with electric field gradients (16 atoms, 560 k-points): 1.7 min on 4 vCPUs (Intel Xeon).", "r²SCAN single point with electric field gradients on a coarser k-mesh as a check (16 atoms, 252 k-points): 78 s on 4 vCPUs (Intel Xeon).", "r²SCAN single point (16 atoms, 252 k-points): 15 s on 16 vCPUs (AMD EPYC).", "Together these used 16 vCPU-minutes."]}}